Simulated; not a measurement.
{"formula": "La3Ru2Ga2", "space_group": "P2_1/m", "property": "electric field gradients and quadrupole couplings", "method": {"name": "r²SCAN", "program": "dft", "known_error": "In our tests on 74 crystals, 83 quadrupole couplings of various elements lay typically 10% from the measured ones, and within 25% four times in five, though small ones can be far off."}, "notes": ["The gradients are for atoms at rest. Vzz is the tensor's principal value of largest size. A coupling is the size of eQVzz/h, for the isotope's tabulated quadrupole moment Q (Stone, IAEA, INDC(NDS)-0833, 2021). A site's number counts its element's sites in the structure's order."], "caution": "Some of these results are doubtful; see the notes after them.", "structure": {"cell": {"a": 5.869, "b": 13.53, "c": 12.55, "beta": 98.01}, "sites": [["La", "2e", 0.0502, 0.25, 0.0055], ["La", "2e", 0.1808, 0.25, 0.6878], ["La", "2e", 0.8152, 0.25, 0.3485], ["La", "4f", 0.2747, 0.5876, 0.2337], ["La", "4f", 0.3127, 0.0935, 0.4445], ["La", "4f", 0.4424, 0.594, 0.8948], ["Ru", "4f", 0.0709, 0.0834, 0.1865], ["Ru", "4f", 0.1512, 0.5872, 0.4817], ["Ru", "4f", 0.255, 0.0815, 0.8642], ["Ga", "2a", 0, 0, 0], ["Ga", "2e", 0.2722, 0.25, 0.2441], ["Ga", "2e", 0.5034, 0.25, 0.9072], ["Ga", "2e", 0.6642, 0.25, 0.5765], ["Ga", "4f", 0.1613, 0.0021, 0.6695]], "relaxed_in": "r²SCAN", "starting_structure": "a calculated one from the Materials Project"}, "values": {"sites": {"La1": {"Vzz_1e21_V_per_m2": 5.57, "asymmetry": 0.44, "isotope": "139La", "quadrupole_coupling_size_MHz": 27.7, "highest_NQR_line_MHz": 5.83}, "La2": {"Vzz_1e21_V_per_m2": 16.6, "asymmetry": 0.15, "isotope": "139La", "quadrupole_coupling_size_MHz": 82.6, "highest_NQR_line_MHz": 17.7}, "La3": {"Vzz_1e21_V_per_m2": 13.9, "asymmetry": 0.17, "isotope": "139La", "quadrupole_coupling_size_MHz": 69.5, "highest_NQR_line_MHz": 14.8}, "La4": {"Vzz_1e21_V_per_m2": 13.5, "asymmetry": 0.78, "isotope": "139La", "quadrupole_coupling_size_MHz": 67.1, "highest_NQR_line_MHz": 13.4}, "La5": {"Vzz_1e21_V_per_m2": 15.1, "asymmetry": 0.6, "isotope": "139La", "quadrupole_coupling_size_MHz": 75.2, "highest_NQR_line_MHz": 15.5}, "La6": {"Vzz_1e21_V_per_m2": 15.0, "asymmetry": 0.12, "isotope": "139La", "quadrupole_coupling_size_MHz": 74.5, "highest_NQR_line_MHz": 15.9}, "Ru1": {"Vzz_1e21_V_per_m2": 15.5, "asymmetry": 0.38, "isotope": "101Ru", "quadrupole_coupling_size_MHz": 173, "highest_NQR_line_MHz": 50.5}, "Ru2": {"Vzz_1e21_V_per_m2": 15.3, "asymmetry": 0.3, "isotope": "101Ru", "quadrupole_coupling_size_MHz": 170, "highest_NQR_line_MHz": 50.1}, "Ru3": {"Vzz_1e21_V_per_m2": 15.1, "asymmetry": 0.51, "isotope": "101Ru", "quadrupole_coupling_size_MHz": 168, "highest_NQR_line_MHz": 48.2}, "Ga1": {"Vzz_1e21_V_per_m2": 12.5, "asymmetry": 0.41, "Vzz_axis": "at 90° to its shortest bond (to Ru)", "isotope": "69Ga", "quadrupole_coupling_size_MHz": 51.6, "highest_NQR_line_MHz": 26.5}, "Ga2": {"Vzz_1e21_V_per_m2": -6.56, "asymmetry": 0.45, "Vzz_axis": "along b", "isotope": "69Ga", "quadrupole_coupling_size_MHz": 27.1, "highest_NQR_line_MHz": 14.0}, "Ga3": {"Vzz_1e21_V_per_m2": 5.64, "asymmetry": 0.19, "Vzz_axis": "at 87° to its shortest bond (to Ru)", "isotope": "69Ga", "quadrupole_coupling_size_MHz": 23.3, "highest_NQR_line_MHz": 11.7}, "Ga4": {"Vzz_1e21_V_per_m2": 6.48, "asymmetry": 0.86, "Vzz_axis": "at 85° to its shortest bond (to Ru)", "isotope": "69Ga", "quadrupole_coupling_size_MHz": 26.8, "highest_NQR_line_MHz": 15.0}, "Ga5": {"Vzz_1e21_V_per_m2": -4.71, "asymmetry": 0.53, "Vzz_axis": "towards a neighbouring Ru", "isotope": "69Ga", "quadrupole_coupling_size_MHz": 19.5, "highest_NQR_line_MHz": 10.2}}}, "ground_state": {"method": "r²SCAN", "program": "dft", "energy_above_hull_meV_per_atom": 42, "magnetic_order": "none"}, "notes_on_the_results": {"notes": ["By Löwdin's projections, Ga1's p orbital along the axis of Vzz holds 0.59 electrons, and the two across it 0.79 each on average; Ga2's p orbital along the axis of Vzz holds 0.85 electrons, and the two across it 0.75 each on average; Ga4's p orbital along the axis of Vzz holds 0.70 electrons, and the two across it 0.80 each on average. These counts move charge from anions to cations, so they compare only between sites with like neighbours, and to about 0.03 electron. In our tests such counts followed large changes of a gradient, but not always those of about 10%.", "At La1, La2, La3, La4, La5, La6, Ru1, Ru2 and Ru3, a coarser mesh of k-points may change the gradient by up to a quarter, or by 0.04 × 10²¹ V/m² where it is small.", "Where the asymmetry is near 1, Vzz's sign and axis say little."]}, "run_times": {"this_property": ["r²SCAN single point with electric field gradients, 2 runs (42 atoms): 78 s (63 k-points) and 2.1 min (108 k-points) on 16 vCPUs (AMD EPYC).", "r²SCAN single point (42 atoms, 108 k-points): 3.6 min on 16 vCPUs (AMD EPYC).", "Together these used 1.9 vCPU-hours."]}}